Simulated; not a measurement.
{"formula": "C5H10F2N2", "space_group": "C2/c", "property": "spin–orbit splittings at the band edges", "method": {"name": "r²SCAN with spin–orbit coupling", "program": "dft", "known_error": "In our tests on 11 semiconductors with no atom heavier than tellurium, r²SCAN's split-off energies were typically 5% under the measured ones (in Carrier and Wei, arXiv:cond-mat/0403409), while its gaps are usually too narrow, and its spin splittings have had only one test against measurement (Sakano et al., arXiv:1205.3005)."}, "notes": ["The bands, and so the gap, were made self-consistent with spin–orbit coupling, with no atom moved.", "The crystal has an inversion, which with time reversal keeps every level twofold, so no band's spins are split.", "Coordinates of k are in the reciprocal axes of the conventional cell.", "The remaining notes are on the crystal's structure and ground state.", "In a crystal of molecules, the gap in r²SCAN+rVV10 was typically 35 to 45% narrower than by G₀W₀ in our tests."], "values": {"r²SCAN_gap_without_the_coupling_eV": 5.75, "r²SCAN_gap_with_the_coupling_eV": 5.75, "valence_top_at": "near k = (0.19, 0.01, 0.1)", "conduction_bottom_at": "near k = (0.25, 0.08, 0.33)", "valence_spin_splitting_meV": 0, "valence_spin_splitting_coefficient_α_eV_Å": 0, "conduction_spin_splitting_meV": 0, "conduction_spin_splitting_coefficient_α_eV_Å": 0}, "structure": {"cell": {"a": 10.07, "b": 5.993, "c": 10.168, "beta": 96.78}, "sites": [["C", "4e", 0, 0.0632, 0.25], ["C", "8f", 0.0561, 0.3004, 0.8068], ["C", "8f", 0.2009, 0.0119, 0.4047], ["H", "8f", 0.0168, 0.3272, 0.902], ["H", "8f", 0.1338, 0.4232, 0.7959], ["H", "8f", 0.1571, 0.0172, 0.4984], ["H", "8f", 0.2111, 0.4051, 0.0839], ["H", "8f", 0.2322, 0.1796, 0.3801], ["N", "8f", 0.1079, 0.0735, 0.7964], ["F", "8f", 0.0357, 0.2142, 0.1546]], "relaxed_in": "r²SCAN+rVV10", "starting_structure": "a measured one from the Crystallography Open Database"}, "ground_state": {"method": "r²SCAN+rVV10", "program": "dft", "energy_above_hull_meV_per_atom": 262, "magnetic_order": "none"}, "notes_on_the_results": {"notes": ["Without the coupling, neither edge is a threefold level that lies clear of the other bands, so no split-off energy is given.", "The remaining notes are on the crystal's structure and ground state.", "Its volume ends 7% smaller than in the measured structure from which it began. The calculation leaves out thermal and zero-point expansion."]}, "run_times": {"this_property": ["r²SCAN single point (38 atoms, 36 k-points): 10 s on 4 vCPUs (AMD EPYC).", "r²SCAN single point (38 atoms, 128 k-points): 10 s on 16 vCPUs (AMD EPYC).", "r²SCAN single point with band energies, 3 runs (38 atoms, 36 k-points): from 7 s (bands at 25 k-points) to 9 s (bands at 74 k-points) on 16 vCPUs (AMD EPYC), summing to 24 s.", "r²SCAN+SOC single point with band energies (38 atoms, 36 k-points, with a search for the band edges over many further k-points): 16 s on 16 vCPUs (AMD EPYC).", "Together these used 14 vCPU-minutes."]}}